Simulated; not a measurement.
{"title": "F* + H* → HF(g), at two neighbouring top atoms (Ge–F and Sn–H) on otherwise H-covered Ge(111)", "sort": "recombinative desorption", "process": "epitaxy on Ge from the vapour, or its doping, pretreatment or contamination", "equation": "F* + H* → HF(g)", "surface": "H-covered Ge(111): unreconstructed. Each dangling bond bears H, except at the reacting site. The site is two neighbouring top atoms (Ge and Sn), of which the first bears F and the second H. In the equation, * marks a group on the surface.", "series": [{"series": "recombinative desorption, as the reaction changes (crystal: Ge; face: (111); cover of the other sites: H; site: two neighbouring top atoms; site's atoms: Ge and Sn)", "what_changes": "the reaction", "here": "F* + H* → HF(g), at two neighbouring top atoms (Ge–F and Sn–H)"}, {"series": "recombinative desorption, as the site's atoms change (reaction: F* + H* → HF(g); crystal: Ge; face: (111); cover of the other sites: H; site: two neighbouring top atoms)", "what_changes": "the site's atoms", "here": "at two neighbouring top atoms (Ge–F and Sn–H)"}, {"series": "recombinative desorption, as the face changes (reaction: F* + H* → HF(g); crystal: Ge; cover of the other sites: H; site's atoms: Ge and Sn)", "what_changes": "the face", "here": "(111), at two neighbouring top atoms (Ge–F and Sn–H)"}], "method": {"slab": "The slab has 8 atomic layers, and was built at the bulk's r²SCAN+rVV10 lattice constants. Its lowest two layers are held, as is the underside's ending of H. The top's reconstruction and cover were chosen, and weren't tested against others. For this record DFT relaxed all but the 27 held atoms of the slab's 90 (SnGe₇₁H₁₇F), in a periodic cell of 12.00 by 12.00 Å at 120° (1.25 nm²) that is 27.5 Å high.", "dft": "Plane-wave PAW DFT in our DFT code, with a cutoff of 570 eV (around which the plane waves fade out), a 2×2 mesh of k-points shifted from Γ by 0.5 and 0.5 of a step, Gaussian smearing of 0.02 eV and a dipole correction. Each gas is one molecule in a box, at the same cutoff. Structures were converged on r²SCAN+rVV10's own forces, to 0.03 eV/Å unless a doubt says otherwise, by our optimiser, in which a learned potential only chooses the next point. Each energy is then a single point with a search for lower electronic states, magnetic ones included. The values in HSE06-D3(BJ), rev-vdW-DF2 and RPBE are such single points on r²SCAN+rVV10's structures, and not those methods' own minima or saddles. RPBE has no dispersion term, so can put a state that dispersion binds, as it does a large adsorbed molecule, far too high.", "search": "Paths were searched with the potential PET-MAD (PET-MAD-S 1.6, learned from r²SCAN without spin), with D3(BJ) added. From 1 choice of reacting atoms it relaxed 95 poses with the bonds half made, tried to climb from 1 of them to saddles, and drove the bonds from 10 other starts, and found 11 paths, repeats included. One of the lowest paths was then tried in DFT. Each saddle has a negative curvature in DFT, and was followed down on both sides. A lower path, or another reaction altogether, may exist.", "zero_point_terms": "They are harmonic, from the vibrations of 9 atoms at and around the reacting bonds, with all the others held. Each is for r²SCAN+rVV10's own states, and needn't suit a method whose value is between others."}, "known_errors": ["This sort of step missed our check against measurements. Against 6 measured barriers to the desorption of H₂ from Si, Ge and diamond, and of HCl and HBr from Ge, with zero-point terms added and the lowest of our mechanisms for each, r²SCAN+rVV10 was off by 0.33 eV on average (15% of their mean size), and too high in 4. On the same structures the error was 0.34 eV (15%) in HSE06-D3(BJ), 0.43 eV (19%) in rev-vdW-DF2, 0.49 eV (21%) in RPBE. Of 8 differences over 0.3 eV between those cases, r²SCAN+rVV10 had the right sign in 8, and was off by 0.63 eV (39%) on average. Most of the references rest on desorption peaks with an assumed prefactor, and are uncertain by about 15%. The largest misses, on diamond, are each for one mechanism. ", "In 94 random steps of this kind, a second search with two to four times the tries found a path more than 0.1 eV lower, or one with no barrier, in 6, where barriers averaged 1.0 eV. Six slower ones hadn't ended, and neither search can find a mechanism that wasn't among its routes.", "On our structures, mostly of non-metals, VASP's single points repeated 133 of r²SCAN+rVV10's barriers to 0.008 eV on average (1% of their mean size), and 159 reaction energies to 0.012 eV (1%). A finer k-mesh moved such values by under 0.01 eV on average (under 1%), and by 0.17 eV at most.", "Energies are electronic ones, extrapolated to no smearing, with no zero-point, thermal or entropy terms and no spin–orbit coupling. They hold for this slab and coverage, and the slab's size wasn't varied for this case."], "reacting_bonds": {"site_and_mechanism": "the two groups join and leave", "bonds_to_form": ["F89–H90"], "bonds_to_break": ["Sn1–H90"], "bonds_free_to_break_or_stay": ["Ge5–F89"]}, "outcome": "One saddle was found on the path. The path's largest rise is from the surface before the step to the products apart.", "values": [{"quantity": "barrier", "definition": "The energy of the saddle less that of the surface before the step.", "eV": {"r²SCAN+rVV10": 1.56, "HSE06-D3(BJ)": 1.68, "rev-vdW-DF2": 1.27, "RPBE": 1.36}, "agreement": "The slab's 3 methods with dispersion span 0.41 eV, or 26% of r²SCAN+rVV10's value.", "zero_point_term_to_add_eV": {"r²SCAN+rVV10": -0.07}}, {"quantity": "reverse barrier", "definition": "The energy of the saddle less that of the path's end.", "eV": {"r²SCAN+rVV10": 0.3, "HSE06-D3(BJ)": 0.5, "rev-vdW-DF2": 0.36, "RPBE": 0.46}, "agreement": "The slab's 3 methods with dispersion span 0.20 eV, or 67% of r²SCAN+rVV10's value.", "zero_point_term_to_add_eV": {"r²SCAN+rVV10": -0.13}}, {"quantity": "largest rise", "definition": "Each method's own largest rise from one state to a later one, between the reactants and the products, among the states that it calculated. In r²SCAN+rVV10 it's from the surface before the step to the products apart.", "eV": {"r²SCAN+rVV10": 1.64, "HSE06-D3(BJ)": 1.68, "rev-vdW-DF2": 1.27, "RPBE": 1.36}, "agreement": "The slab's 3 methods with dispersion span 0.41 eV, or 25% of r²SCAN+rVV10's value.", "zero_point_term_to_add_eV": {"r²SCAN+rVV10": 0.01}}, {"quantity": "reaction energy", "definition": "The energy of the products apart less that of the surface before the step. It's negative where the step releases energy. The surface after is the lowest of 3 relaxed forms.", "eV": {"r²SCAN+rVV10": 1.64, "HSE06-D3(BJ)": 1.52, "rev-vdW-DF2": 1.18, "RPBE": 0.97}, "agreement": "The slab's 3 methods with dispersion agree on the sign, and span 0.46 eV, or 28% of r²SCAN+rVV10's value. RPBE, without dispersion, has the same sign as r²SCAN+rVV10.", "zero_point_term_to_add_eV": {"r²SCAN+rVV10": 0.01}}, {"quantity": "reaction energy before anything leaves", "definition": "The energy of the path's end less that of the surface before the step.", "eV": {"r²SCAN+rVV10": 1.26, "HSE06-D3(BJ)": 1.18, "rev-vdW-DF2": 0.9, "RPBE": 0.91}, "agreement": "The slab's 3 methods with dispersion agree on the sign, and span 0.36 eV, or 29% of r²SCAN+rVV10's value. RPBE, without dispersion, has the same sign as r²SCAN+rVV10.", "zero_point_term_to_add_eV": {"r²SCAN+rVV10": 0.06}}, {"quantity": "desorption energy of what leaves", "definition": "The energy of the products apart less that of the path's end. It includes the surface's relaxation afterwards, and no barrier to it was searched for.", "eV": {"r²SCAN+rVV10": 0.38, "HSE06-D3(BJ)": 0.34, "rev-vdW-DF2": 0.27, "RPBE": 0.07}, "agreement": "The slab's 3 methods with dispersion agree on the sign, and span 0.11 eV, or 29% of r²SCAN+rVV10's value. RPBE, without dispersion, has the same sign as r²SCAN+rVV10.", "zero_point_term_to_add_eV": {"r²SCAN+rVV10": -0.05}}], "rate_constants": {"about": "log₁₀ of rates in s⁻¹ over one saddle at one site, by harmonic transition-state theory. Each takes its method's energies, and r²SCAN+rVV10's quantum vibrations of the atoms that the zero-point terms cover, with those under 50 cm⁻¹ raised to that. The spread is that of the methods with dispersion. It isn't the whole error, since tunnelling, other paths, anharmonic motion and the other atoms' entropy are left out. None is given where a barrier is too low for the theory, or from a molecule that the method binds by under 3kT. They haven't been checked against measurements, and aren't rates of growth or etching.", "tables": [{"of": "From the surface before the step over the saddle.", "rates": [{"celsius": 300, "log10_per_second": {"r²SCAN+rVV10": -0.3, "HSE06-D3(BJ)": -1.3, "rev-vdW-DF2": 2.3, "RPBE": 1.4}, "spread_in_decades": 3.6}, {"celsius": 400, "log10_per_second": {"r²SCAN+rVV10": 1.7, "HSE06-D3(BJ)": 0.8, "rev-vdW-DF2": 3.9, "RPBE": 3.2}, "spread_in_decades": 3.1}, {"celsius": 500, "log10_per_second": {"r²SCAN+rVV10": 3.1, "HSE06-D3(BJ)": 2.4, "rev-vdW-DF2": 5.1, "RPBE": 4.4}, "spread_in_decades": 2.7}]}, {"of": "Backwards from the path's end over the saddle. The molecule can desorb instead, so this doesn't rank gases by how readily they react.", "rates": [{"celsius": 300, "log10_per_second": {"r²SCAN+rVV10": 10.1, "HSE06-D3(BJ)": 8.4, "rev-vdW-DF2": 9.6, "RPBE": null}, "spread_in_decades": 1.7}, {"celsius": 400, "log10_per_second": {"r²SCAN+rVV10": 10.4, "HSE06-D3(BJ)": 8.8, "rev-vdW-DF2": 9.9, "RPBE": null}, "spread_in_decades": 1.6}, {"celsius": 500, "log10_per_second": {"r²SCAN+rVV10": 10.5, "HSE06-D3(BJ)": 9.2, "rev-vdW-DF2": 10.1, "RPBE": null}, "spread_in_decades": 1.3}]}]}, "states": {"about": "All of these are r²SCAN+rVV10's, unless a key names another method. An atom's number is its place in the cell, and a bonded neighbour is any atom within about 1.3 times the sum of the covalent radii, which at a saddle can be a mere contact. Energies count from the surface before the step, with any arriving gas far away. An imaginary wavenumber is from DFT's curvature along a direction that the optimiser's model gave, so its size is a lower limit. Stiff vibrations are the harmonic ones above 1300 cm⁻¹, of the atoms around the reacting bonds alone. Bader's charges are left out where their basins were doubtful, and on a slab with covalent bonds between like atoms, where their signs can mislead. Löwdin's are on another scale, and are too positive by the electrons that their orbitals miss, as their mean shows. A slab's gap and edges are those of the whole thin slab at its k-points, surface states and underside included, so they aren't the material's own. Those points omit Γ, so they can overstate even the slab's gap, and serve only to compare states. Where a molecule has no bound empty level, its LUMO is a state of its box. The dipole is the whole cell's, and is positive where its positive end is on top.", "in_order": [{"state": "the surface before the step", "is": "a minimum", "energy_eV": 0.0, "lengths_Å": {"F89–H90": 4.03, "Sn1–H90": 1.72, "Ge5–F89": 1.77}, "stiff_vibrations_per_cm": [1861], "bonded_neighbours_Å": {"Sn1": "H90 1.72, Ge14 2.58, Ge10 2.58, Ge13 2.58", "Ge5": "F89 1.77, Ge18 2.42, Ge14 2.42, Ge17 2.44", "F89": "Ge5 1.77", "H90": "Sn1 1.72"}, "loewdin_charges_e": {"Sn1": 0.35, "Ge5": 0.59, "F89": -0.49, "H90": -0.07, "mean of all atoms": 0.03}, "gap_eV": {"r²SCAN+rVV10": 1.29, "HSE06-D3(BJ)": 1.62}, "band_edges_from_the_vacuum_eV": {"r²SCAN+rVV10": {"highest_filled": -4.91, "lowest_empty": -3.62}, "HSE06-D3(BJ)": {"highest_filled": -5.08, "lowest_empty": -3.46}}, "dipole_e_Å": -0.21}, {"state": "the path's start", "is": "a minimum", "energy_eV": 0.0, "lengths_Å": {"F89–H90": 4.0, "Sn1–H90": 1.72, "Ge5–F89": 1.77}}, {"state": "the saddle", "is": "a saddle", "energy_eV": 1.56, "lengths_Å": {"F89–H90": 1.24, "Sn1–H90": 2.0, "Ge5–F89": 1.99}, "angles_deg": {"Sn1–H90–F89": 152, "Ge5–F89–H90": 109}, "imaginary_wavenumber_per_cm": 1045, "bonded_neighbours_Å": {"Sn1": "H90 2.00, Ge13 2.62, Ge14 2.63, Ge10 2.66", "Ge5": "F89 1.99, Ge14 2.42, Ge17 2.44, Ge18 2.46", "F89": "H90 1.24, Ge5 1.99", "H90": "F89 1.24, Sn1 2.00"}, "loewdin_charges_e": {"Sn1": 0.07, "Ge5": 0.43, "F89": -0.41, "H90": 0.24, "mean of all atoms": 0.03}, "gap_eV": {"r²SCAN+rVV10": 1.24, "HSE06-D3(BJ)": 1.59}, "dipole_e_Å": -0.08}, {"state": "the path's end", "is": "a minimum", "energy_eV": 1.26, "lengths_Å": {"F89–H90": 0.95, "Sn1–H90": 2.66, "Ge5–F89": 2.51}, "stiff_vibrations_per_cm": [3490], "bonded_neighbours_Å": {"Sn1": "Ge13 2.65, Ge10 2.66, Ge14 2.67", "Ge5": "Ge14 2.41, Ge18 2.42, Ge17 2.43", "F89": "H90 0.95", "H90": "F89 0.95"}, "loewdin_charges_e": {"Sn1": -0.01, "Ge5": 0.31, "F89": -0.41, "H90": 0.47, "mean of all atoms": 0.03}, "gap_eV": {"r²SCAN+rVV10": 0.69, "HSE06-D3(BJ)": 1.04}, "dipole_e_Å": -0.08}, {"state": "the surface after the step", "is": "a minimum", "bonded_neighbours_Å": {"Sn1": "Ge13 2.66, Ge10 2.67, Ge14 2.68", "Ge5": "Ge18 2.40, Ge14 2.40, Ge17 2.42"}, "loewdin_charges_e": {"Sn1": 0.08, "Ge5": 0.22, "mean of all atoms": 0.03}, "gap_eV": {"r²SCAN+rVV10": 0.32, "HSE06-D3(BJ)": 0.65}, "band_edges_from_the_vacuum_eV": {"r²SCAN+rVV10": {"highest_filled": -4.7, "lowest_empty": -4.38}, "HSE06-D3(BJ)": {"highest_filled": -4.84, "lowest_empty": -4.2}}, "dipole_e_Å": -0.09}, {"state": "the leaving gas", "is": "a molecule of HF", "lengths_Å": {"F89–H90": 0.92}, "stiff_vibrations_per_cm": [4092], "bonded_neighbours_Å": {"F89": "H90 0.92", "H90": "F89 0.92"}, "loewdin_charges_e": {"F89": -0.46, "H90": 0.53, "mean of all atoms": 0.04}, "homo_lumo_gap_eV": {"r²SCAN+rVV10": 9.73, "HSE06-D3(BJ)": 10.74}}]}, "structures": {"about": "Positions in Å of the reacting groups and the atoms that hold them, with the vacuum along +z. The slab is periodic in its plane, so two bonded atoms may be printed a cell apart. The minima and saddles are r²SCAN+rVV10's.", "the path's start": "Sn1 0.01 2.31 18.30; Ge5 2.03 5.79 18.01; Ge10 0.01 -0.08 17.32; Ge13 -2.06 3.50 17.32; Ge14 2.09 3.47 17.31; Ge17 -0.01 6.93 17.32; Ge18 4.04 6.94 17.31; F89 2.02 5.76 19.78; H90 0.02 2.30 20.02", "the saddle": "Sn1 0.07 2.44 18.61; Ge5 1.96 5.64 17.86; Ge10 0.03 0.04 17.47; Ge13 -1.98 3.47 17.33; Ge14 2.01 3.35 17.09; Ge17 -0.05 6.93 17.32; Ge18 4.01 6.92 17.43; F89 1.54 5.01 19.70; H90 0.94 3.92 19.64", "the path's end": "Sn1 0.01 2.34 18.81; Ge5 2.02 5.72 17.69; Ge10 0.03 0.07 17.41; Ge13 -1.92 3.42 17.35; Ge14 1.95 3.35 17.27; Ge17 -0.04 6.95 17.31; Ge18 4.07 6.96 17.35; F89 1.63 5.20 20.11; H90 1.20 4.36 20.08"}, "run_times": ["relaxations with the learned potential PET-MAD and D3(BJ) (90 atoms): 14 s on 8 vCPUs (AMD EPYC).", "search for the step's paths with the learned potential PET-MAD and D3(BJ) (90 atoms): 448 s on 16 vCPUs (AMD EPYC).", "r²SCAN+rVV10 relaxation in our DFT code, with the learned potential PET-MAD choosing the steps, 8 runs (88 to 92 atoms): 92 to 1,068 s each on 16 vCPUs (AMD EPYC, Intel Xeon).", "r²SCAN+rVV10 single point in our DFT code, with a search for lower electronic states, 10 runs (88 to 90 atoms): 220 to 1,513 s each on 16 vCPUs (AMD EPYC, AMD EPYC 9755, Intel Xeon, Intel Xeon 6975P-C).", "r²SCAN+rVV10 search for saddles and their ends in our DFT code, with the learned potential PET-MAD choosing the steps (90 atoms): 3,174 s on 16 vCPUs (Intel Xeon).", "r²SCAN+rVV10 relaxation of a molecule in our DFT code, with the learned potential PET-MAD choosing the steps (2 atoms): 29 s on 8 vCPUs (Intel Xeon).", "r²SCAN+rVV10 single point of a molecule in our DFT code, with a search for lower electronic states (2 atoms): 39 s on 8 vCPUs (Intel Xeon).", "rev-vdW-DF2 single point of a molecule in our DFT code, with a search for lower electronic states (2 atoms): 11 s on 8 vCPUs (AMD EPYC).", "RPBE single point of a molecule in our DFT code, with a search for lower electronic states (2 atoms): 6 s on 8 vCPUs (AMD EPYC).", "HSE06-D3(BJ) single point of a molecule in our DFT code, with a search for lower electronic states (2 atoms): 11 s on 8 vCPUs (AMD EPYC).", "rev-vdW-DF2 single point in our DFT code, with a search for lower electronic states (90 atoms): 347 s on 16 vCPUs (Intel Xeon).", "RPBE single point in our DFT code, with a search for lower electronic states (90 atoms): 161 s on 16 vCPUs (Intel Xeon).", "HSE06-D3(BJ) single point in our DFT code, with a search for lower electronic states (90 atoms): 29 s on one H100.", "rev-vdW-DF2 single points on 3 structures in our DFT code, with a search for lower electronic states (90 atoms): 762 s on 16 vCPUs (Intel Xeon 6975P-C).", "RPBE single points on 3 structures in our DFT code, with a search for lower electronic states (90 atoms): 618 s on 16 vCPUs (Intel Xeon 6975P-C).", "HSE06-D3(BJ) single points on 3 structures in our DFT code, with a search for lower electronic states (90 atoms): 96 s on one H100.", "r²SCAN+rVV10 force constants by finite differences in our DFT code, 4 runs (88 to 90 atoms): 1,260 to 3,156 s each on 16 vCPUs (Intel Xeon, Intel Xeon 6975P-C).", "r²SCAN+rVV10 force constants by finite differences in our DFT code (2 atoms): 25 s on 8 vCPUs (AMD EPYC)."]}